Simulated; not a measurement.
{"formula": "Ce3Pd3Bi4", "space_group": "I-43d", "property": "Bader charges", "method": {"name": "r²SCAN+rVV10, with Bader's analysis of the density", "program": "our DFT code", "known_error": "In our tests on over 100 crystals, our DFT code's and VASP's mean charges of an element differed by 0.01 e in the median, and by about 0.3 e at most, in perchlorates, where our DFT code's match a calculation with all the electrons."}, "notes": ["A Bader charge is not an oxidation state: in a salt it's usually smaller, and in an alloy it also counts how the atoms share the space.", "Our own script averages the atoms' charges, and gives any maximum of the density on a bond between two like atoms of a non-metal or metalloid to those atoms.", "Electrons between the atoms, as in an electride, count as an atom's unless the density has a maximum there.", "The values leave out spin–orbit coupling.", "The remaining notes are on the crystal's structure and ground state.", "r²SCAN leaves the 4f electron of trivalent Ce at the Fermi level, which can make an insulator a metal. A partly filled 4f shell has several states in r²SCAN, and a calculation can end in one that is up to 0.1 eV per atom above the lowest.", "r²SCAN+rVV10 can give a metal moments that are too large, or that the real one lacks, and can choose the wrong order."], "caution": "The crystal's structure or ground state is in some doubt; see the notes after the results.", "structure": {"cell": {"a": 10.039}, "sites": [["Ce", "12a", 0.375, 0, 0.25], ["Pd", "12b", 0.875, 0, 0.25], ["Bi", "16c", 0.0843, 0.0843, 0.0843]], "relaxed_in": "r²SCAN+rVV10", "starting_structure": "a calculated one from the Materials Project"}, "values": {"mean_charges_e": {"Ce": 1.5, "Pd": -0.88, "Bi": -0.47}, "mean_basin_volumes_Å3": {"Ce": 21.7, "Pd": 21.8, "Bi": 30.6}}, "ground_state": {"method": "r²SCAN+rVV10", "program": "our DFT code", "energy_above_hull_meV_per_atom": 12, "magnetic_order": "ferrimagnetic", "kind_of_order_is_decided_in_this_method": false}, "notes_on_the_results": {"notes": ["The remaining notes are on the crystal's structure and ground state.", "The magnetic order is undecided, since the lowest states are too close to rank with confidence.", "The magnetic order is in doubt, since the runs that ranked the orders may have filled the orbitals differently.", "In its magnetic order, a distortion shifts atoms by up to 0.01 Å, which is averaged out in the structure that is given."]}, "run_times": {"this_property": ["Our DFT code, r²SCAN+rVV10 single point with Bader charges, with its SCF unconverged (20 atoms, 6×6×6 k-mesh, spin-polarised): 24 min on 16 vCPUs (AMD EPYC).", "Our DFT code, r²SCAN+rVV10 single point with Bader charges (20 atoms, 6×6×6 k-mesh, spin-polarised): 64 min on 32 vCPUs (AMD EPYC).", "Together these used 41 vCPU-hours."]}}